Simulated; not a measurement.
{"title": "Dissociative adsorption, on bare Re(0001): Ti(NMe₂)₄ dissociates at its bond to NMe₂", "sort": "dissociative adsorption", "process": "Steps of this sort occur in chemical vapour and atomic layer deposition. These molecules and this surface are one of many combinations that were calculated for comparison, and need not be a working process.", "equation": "Ti(NMe₂)₄ → Ti(NMe₂)₃* + NMe₂*", "notation": "A star marks what is bound to the surface. NMe₂ is dimethylamido.", "surface": "bare Re(0001)", "molecules": ["Ti(NMe₂)₄, tetrakis(dimethylamido)titanium (TDMAT)"], "series": [{"series": "on several surfaces: Ti(NMe₂)₄ dissociates at its bond to NMe₂", "what_changes": "the surface", "here": "bare Re(0001)"}, {"series": "on bare Re(0001): TiL₄ dissociates at its bond to L", "what_changes": "the ligand L", "here": "NMe₂"}], "method": {"slab": "The slab was cut from the bulk crystal, with 4 atomic layers. The lowest 2 are held at the bulk's places. The cell has r²SCAN+rVV10's own lattice constants. For this record DFT relaxed all but the 32 held atoms of the slab's 64 (Re₆₄), in a periodic cell of 11.01 by 11.01 Å at 120° (1.05 nm²) that is 25 Å high.", "dft": "Plane-wave PAW DFT in our DFT code, with a cutoff of 510 eV (around which the plane waves fade out), a 3×3 mesh of k-points centred on Γ, Gaussian smearing of 0.2 eV and a dipole correction. Each gas is one molecule in a box, at the same cutoff. Structures were converged on r²SCAN+rVV10's own forces, to 0.03 eV/Å unless a doubt says otherwise, by our optimiser, in which a learned potential only chooses the next point. Each energy is then a single point with a search for lower electronic states, magnetic ones included. The values in rev-vdW-DF2 and RPBE are such single points on r²SCAN+rVV10's structures, and not those methods' own minima or saddles. RPBE has no dispersion term, so can put a state that dispersion binds, as it does a large adsorbed molecule, far too high.", "search": "Paths were searched with the potential PET-MAD (PET-MAD-S 1.6, learned from r²SCAN without spin), with D3(BJ) added. From 6 choices of reacting atoms it relaxed 224 poses with the bonds half made, tried to climb from 40 of them to saddles, and drove the bonds from 20 other starts, and found 18 paths, repeats included. The choices were of these sorts: over one Re atom; with the molecule's Ti brought to a Re atom bonded to nine Re, and its N to a Re atom bonded to nine Re; with only the ligand brought to a Re atom bonded to nine Re. A second learned potential made 182 further searches for saddles and relaxed 200 poses of the adsorbed gas. The path that is given began as the second potential's proposal. 8 of the lowest paths were then tried in DFT. The record gives one that runs downhill from the gas if there is one, and otherwise the lowest, preferring those without side reactions. Each saddle has a negative curvature in DFT, and was followed down on both sides. A lower path, or another reaction altogether, may exist. Any barrier between the gas and the path's start wasn't searched for in DFT.", "zero_point_terms": "They are harmonic, from the vibrations of 14 atoms at and around the reacting bonds, with all the others held. Each is for r²SCAN+rVV10's own states, and needn't suit a method whose value is between others. None is given for a value whose free molecule isn't wholly among those atoms.", "warnings": "The optimiser's points go through the program's interface for dynamics, which can warn of a trajectory's energy whenever the search jumps to an unrelated structure. A real change of electronic state at a given structure shows against its single point, and is then listed as a doubt."}, "known_errors": ["This sort of step missed our check against measurements. Against 10 barriers from the gas to the dissociation of H₂, CH₄ and NH₃ on elemental metals, derived from experiments, r²SCAN+rVV10 was off by 0.34 eV on average (55% of their mean size), and too low in 9. Of 24 differences over 0.3 eV between those cases, r²SCAN+rVV10 had the right sign in 24, and was off by 0.26 eV (35%) on average. Most of the references are for a rigid face, where ours relaxes. That of H₂ on Ru is on the way in from the gas, where ours is a later saddle. No precursor was checked.", "In 97 random steps of this kind, searched with one potential, a second search with twice the tries found a path more than 0.1 eV lower, or one with no barrier, in 16, where barriers averaged 0.9 eV. Three slower ones hadn't ended, and neither search can find a mechanism that wasn't among its routes.", "On our structures, mostly of non-metals, VASP's single points repeated 133 of r²SCAN+rVV10's barriers to 0.008 eV on average (1% of their mean size), and 159 reaction energies to 0.012 eV (1%). A finer k-mesh moved such values by under 0.01 eV on average (under 1%), and by 0.17 eV at most.", "Energies are electronic ones, extrapolated to no smearing, with no zero-point, thermal or entropy terms and no spin–orbit coupling. They hold for this slab and coverage, and the slab's size wasn't varied for this case."], "reacting_bonds": {"site_and_mechanism": "with only the ligand brought to a Re atom bonded to nine Re", "bonds_to_break": ["Ti65–N67"], "pairs_that_the_search_drew_together": ["N67–Re53"]}, "outcome": "One saddle was found on the path.", "values": [{"quantity": "barrier", "definition": "The energy of the saddle less that of the path's start.", "eV": {"r²SCAN+rVV10": 0.81, "rev-vdW-DF2": 0.77, "RPBE": 0.74}, "agreement": "The slab's 2 methods with dispersion span 0.04 eV, or 5% of r²SCAN+rVV10's value.", "zero_point_term_to_add_eV": {"r²SCAN+rVV10": -0.03}}, {"quantity": "saddle's energy from the gas", "definition": "The energy of the saddle less that of the reactants apart. It's negative where the saddle lies below the gas's level.", "eV": {"r²SCAN+rVV10": -2.89, "rev-vdW-DF2": -2.24, "RPBE": 1.16}, "agreement": "The slab's 2 methods with dispersion agree on the sign, and span 0.65 eV, or 22% of r²SCAN+rVV10's value. RPBE, without dispersion, has the opposite sign to r²SCAN+rVV10."}, {"quantity": "reverse barrier", "definition": "The energy of the saddle less that of the path's end.", "eV": {"r²SCAN+rVV10": 0.25, "rev-vdW-DF2": 0.24, "RPBE": 0.25}, "agreement": "The slab's 2 methods with dispersion span 0.01 eV, or 4% of r²SCAN+rVV10's value.", "zero_point_term_to_add_eV": {"r²SCAN+rVV10": -0.03}}, {"quantity": "largest rise", "definition": "Each method's own largest rise from one state to a later one, between the reactants and the products, among the states that it calculated. In r²SCAN+rVV10 it's from the path's start to the saddle.", "eV": {"r²SCAN+rVV10": 0.81, "rev-vdW-DF2": 0.77, "RPBE": 1.16}, "agreement": "The slab's 2 methods with dispersion span 0.04 eV, or 5% of r²SCAN+rVV10's value.", "zero_point_term_to_add_eV": {"r²SCAN+rVV10": -0.03}}, {"quantity": "adsorption energy", "definition": "The energy of the path's start less that of the reactants apart. It's negative where the gas binds, before it reacts. Only places near the reacting sites were searched.", "eV": {"r²SCAN+rVV10": -3.7, "rev-vdW-DF2": -3.01, "RPBE": 0.42}, "agreement": "The slab's 2 methods with dispersion agree on the sign, and span 0.69 eV, or 19% of r²SCAN+rVV10's value. RPBE, without dispersion, has the opposite sign to r²SCAN+rVV10."}, {"quantity": "reaction energy", "definition": "The energy of the path's end less that of the reactants apart. It's negative where the step releases energy. The product is the minimum in which this path ends, and may not be the lowest.", "eV": {"r²SCAN+rVV10": -3.14, "rev-vdW-DF2": -2.47, "RPBE": 0.92}, "agreement": "The slab's 2 methods with dispersion agree on the sign, and span 0.67 eV, or 21% of r²SCAN+rVV10's value. RPBE, without dispersion, has the opposite sign to r²SCAN+rVV10."}, {"quantity": "reaction energy to the lowest product found", "definition": "The same equation's energy, to the lowest product of a separate search over sites and conformers, which a learned potential proposed and DFT relaxed. No path to that product was calculated. This case's series take this value. Its route or site, before it relaxed: with only the ligand brought to a Re atom bonded to nine Re. In it Ti65 is bonded to N76, N85, N94, Re52, Re51 and Re56; N67 is bonded to C66, C68, Re54 and Re53.", "eV": {"r²SCAN+rVV10": -3.82, "rev-vdW-DF2": -3.15, "RPBE": 0.28}, "agreement": "The slab's 2 methods with dispersion agree on the sign, and span 0.67 eV, or 18% of r²SCAN+rVV10's value. RPBE, without dispersion, has the opposite sign to r²SCAN+rVV10."}], "rate_constants": {"about": "log₁₀ of rates in s⁻¹ over one saddle at one site, by harmonic transition-state theory. Each takes its method's energies, and r²SCAN+rVV10's quantum vibrations of the atoms that the zero-point terms cover, with those under 50 cm⁻¹ raised to that. The spread is that of the methods with dispersion. It isn't the whole error, since tunnelling, other paths, anharmonic motion and the other atoms' entropy are left out. None is given where a barrier is too low for the theory, or from a molecule that the method binds by under 3kT. They haven't been checked against measurements, and aren't rates of growth or etching.", "tables": [{"of": "From the path's start over the saddle. The molecule can desorb instead, so this doesn't rank gases by how readily they react.", "rates": [{"celsius": 100, "log10_per_second": {"r²SCAN+rVV10": 2.3, "rev-vdW-DF2": 2.8, "RPBE": null}, "spread_in_decades": 0.5}, {"celsius": 200, "log10_per_second": {"r²SCAN+rVV10": 4.6, "rev-vdW-DF2": 5.0, "RPBE": null}, "spread_in_decades": 0.4}, {"celsius": 300, "log10_per_second": {"r²SCAN+rVV10": 6.1, "rev-vdW-DF2": 6.4, "RPBE": null}, "spread_in_decades": 0.3}, {"celsius": 400, "log10_per_second": {"r²SCAN+rVV10": 7.1, "rev-vdW-DF2": 7.4, "RPBE": null}, "spread_in_decades": 0.3}]}, {"of": "Backwards from the path's end over the saddle.", "rates": [{"celsius": 100, "log10_per_second": {"r²SCAN+rVV10": 9.7, "rev-vdW-DF2": 9.9, "RPBE": 9.7}, "spread_in_decades": 0.2}, {"celsius": 200, "log10_per_second": {"r²SCAN+rVV10": 10.4, "rev-vdW-DF2": 10.5, "RPBE": 10.4}, "spread_in_decades": 0.1}, {"celsius": 300, "log10_per_second": {"r²SCAN+rVV10": 10.8, "rev-vdW-DF2": 11.0, "RPBE": 10.9}, "spread_in_decades": 0.2}, {"celsius": 400, "log10_per_second": {"r²SCAN+rVV10": 11.2, "rev-vdW-DF2": 11.3, "RPBE": 11.2}, "spread_in_decades": 0.1}]}]}, "states": {"about": "All of these are r²SCAN+rVV10's, unless a key names another method. An atom's number is its place in the cell, and a bonded neighbour is any atom within about 1.3 times the sum of the covalent radii, which at a saddle can be a mere contact. Energies count from the surface before the step, with any arriving gas far away. An imaginary wavenumber is from DFT's curvature along a direction that the optimiser's model gave, so its size is a lower limit. Where a molecule has no bound empty level, its LUMO is a state of its box. A d band's centre is taken from 10 eV below the Fermi level to 5 eV above. The dipole is the whole cell's, and is positive where its positive end is on top.", "in_order": [{"state": "the surface before the step", "is": "a minimum", "bonded_neighbours_Å": {"Re53": "9 Re at 2.62 to 2.75"}, "bader_charges_e": {"Re53": -0.08}, "work_function_eV": 5.12, "d_band_centres_from_the_fermi_level_eV": {"Re53": -0.62}, "dipole_e_Å": 0.11}, {"state": "the arriving gas", "is": "a molecule of TiC₈H₂₄N₄", "lengths_Å": {"Ti65–N67": 1.91}, "bonded_neighbours_Å": {"Ti65": "N76 1.91, N94 1.91, N85 1.91, N67 1.91", "N67": "C68 1.44, C66 1.45, Ti65 1.91"}, "bader_charges_e": {"Ti65": 2.07, "N67": -1.22}, "homo_lumo_gap_eV": {"r²SCAN+rVV10": 3.47}}, {"state": "the path's start", "is": "a minimum", "energy_eV": -3.7, "lengths_Å": {"Ti65–N67": 2.04, "N67–Re53": 2.24}, "bonded_neighbours_Å": {"Re53": "N67 2.24, 9 Re at 2.69 to 2.85, Ti65 2.92", "Ti65": "N85 1.98, N67 2.04, N76 2.04, N94 2.05, Re49 2.89, Re52 2.92, Re53 2.92", "N67": "C68 1.46, C66 1.47, Ti65 2.04, Re53 2.24"}, "bader_charges_e": {"Re53": 0.06, "Ti65": 1.93, "N67": -1.19, "sum over the atoms from the gas": -0.27}, "work_function_eV": 3.27, "dipole_e_Å": 1.18, "other_bonds_since_the_reactants": "Re49–Ti65, Re49–N94, Re52–Ti65, Re52–N76 and Re53–Ti65 formed"}, {"state": "the saddle", "is": "a saddle", "energy_eV": -2.89, "lengths_Å": {"Ti65–N67": 2.52, "N67–Re53": 2.29}, "imaginary_wavenumber_per_cm": 184, "bonded_neighbours_Å": {"Re53": "N67 2.29, 9 Re at 2.63 to 2.83, Ti65 2.70", "Ti65": "N85 1.99, N76 2.05, N94 2.05, N67 2.52, Re53 2.70, Re49 2.86, Re52 2.92", "N67": "C68 1.47, C66 1.48, Re53 2.29, Re58 2.45, Ti65 2.52"}, "bader_charges_e": {"Re53": -0.09, "Ti65": 1.85, "N67": -1.17, "sum over the atoms from the gas": -0.34}, "work_function_eV": 3.21, "dipole_e_Å": 1.21, "other_bonds_since_the_reactants": "Re49–Ti65, Re49–N94, Re52–Ti65, Re52–N76, Re53–Ti65 and Re58–N67 formed"}, {"state": "the path's end", "is": "a minimum", "energy_eV": -3.14, "lengths_Å": {"Ti65–N67": 3.28, "N67–Re53": 2.29}, "bonded_neighbours_Å": {"Re53": "N67 2.29, 9 Re at 2.71 to 2.85, Ti65 2.72", "Ti65": "N85 1.97, N76 2.01, N94 2.03, Re53 2.72, Re52 2.80, Re49 2.85", "N67": "C68 1.47, C66 1.48, Re58 2.13, Re53 2.29"}, "bader_charges_e": {"Re53": -0.14, "Ti65": 1.79, "N67": -1.12, "sum over the atoms from the gas": -0.39}, "work_function_eV": 3.18, "dipole_e_Å": 1.23, "other_bonds_since_the_reactants": "Re49–Ti65, Re49–N94, Re52–Ti65, Re52–N76, Re53–Ti65 and Re58–N67 formed"}]}, "structures": {"about": "Positions in Å of the reacting groups and the atoms that hold them, with the vacuum along +z. The slab is periodic in its plane, so two bonded atoms may be printed a cell apart. The minima and saddles are r²SCAN+rVV10's.", "the path's start": "Re49 1.34 0.81 12.75; Re52 2.74 -1.64 12.75; Re53 4.17 0.83 12.75; Re58 5.51 3.20 12.58; Ti65 2.73 0.01 15.15; C66 4.49 2.35 15.52; N67 4.50 1.00 14.95; C68 5.76 0.41 15.40; H69 4.51 2.31 16.62; H70 5.37 2.92 15.18; H71 3.61 2.92 15.21; H72 6.62 0.93 14.93; H73 5.84 -0.65 15.15; H74 5.90 0.53 16.49; C75 1.58 -2.69 15.53; N76 2.76 -2.02 14.96; C77 3.90 -2.81 15.40; H78 0.65 -2.21 15.21; H79 1.53 -3.74 15.18; H80 1.63 -2.68 16.62; H81 4.86 -2.35 15.14; H82 3.88 -3.82 14.92; H83 3.87 -2.99 16.48; C84 3.79 -0.60 17.83; N85 2.69 0.04 17.13; C86 1.79 0.58 18.12; H87 4.52 -1.03 17.16; H88 3.43 -1.41 18.49; H89 4.32 0.12 18.48; H90 0.93 1.06 17.68; H91 1.42 -0.21 18.80; H92 2.30 1.32 18.76; C93 -0.29 0.41 15.39; N94 0.96 1.03 14.97; C95 0.87 2.43 15.39; H96 -0.34 -0.64 15.12; H97 -0.46 0.50 16.47; H98 -1.16 0.92 14.91; H99 1.75 3.01 15.11; H100 -0.01 2.92 14.90; H101 0.71 2.53 16.47", "the saddle": "Re49 1.34 0.81 12.74; Re52 2.77 -1.60 12.74; Re53 4.16 0.87 12.71; Re58 5.48 3.14 12.70; Ti65 2.94 0.21 15.03; C66 4.27 2.96 15.52; N67 4.80 1.87 14.67; C68 6.04 1.42 15.33; H69 3.95 2.57 16.50; H70 5.04 3.72 15.67; H71 3.43 3.46 15.03; H72 6.81 2.20 15.31; H73 6.44 0.50 14.85; H74 5.86 1.16 16.38; C75 1.87 -2.56 15.63; N76 2.94 -1.84 14.93; C77 4.19 -2.44 15.39; H78 0.89 -2.31 15.24; H79 2.01 -3.64 15.47; H80 1.90 -2.35 16.71; H81 5.07 -1.87 15.06; H82 4.30 -3.47 14.98; H83 4.20 -2.53 16.48; C84 4.41 -0.27 17.70; N85 3.27 0.27 16.99; C86 2.36 0.80 17.99; H87 5.17 -0.67 17.03; H88 4.11 -1.08 18.39; H89 4.89 0.50 18.33; H90 1.46 1.20 17.54; H91 2.06 0.02 18.71; H92 2.83 1.60 18.58; C93 -0.08 0.26 15.49; N94 1.06 1.03 14.97; C95 0.81 2.41 15.38; H96 -0.08 -0.76 15.14; H97 -0.10 0.27 16.59; H98 -1.03 0.72 15.14; H99 1.63 3.08 15.13; H100 -0.11 2.79 14.88; H101 0.60 2.50 16.45", "the path's end": "Re49 1.33 0.81 12.72; Re52 2.75 -1.64 12.72; Re53 4.14 0.85 12.89; Re58 5.50 3.18 12.68; Ti65 2.75 -0.06 15.04; C66 4.41 3.01 15.49; N67 5.10 2.16 14.50; C68 6.25 1.59 15.21; H69 4.03 2.40 16.32; H70 5.12 3.75 15.88; H71 3.60 3.57 15.02; H72 7.03 2.35 15.37; H73 6.71 0.72 14.69; H74 5.95 1.18 16.17; C75 1.59 -2.79 15.48; N76 2.73 -2.07 14.92; C77 3.93 -2.73 15.42; H78 0.64 -2.40 15.13; H79 1.63 -3.86 15.16; H80 1.62 -2.77 16.58; H81 4.84 -2.20 15.15; H82 4.01 -3.76 15.00; H83 3.89 -2.84 16.51; C84 4.66 -0.40 17.47; N85 3.43 0.09 16.88; C86 2.58 0.60 17.93; H87 5.34 -0.79 16.72; H88 4.46 -1.20 18.20; H89 5.18 0.40 18.02; H90 1.59 0.87 17.56; H91 2.44 -0.14 18.73; H92 3.02 1.50 18.41; C93 -0.22 0.31 15.48; N94 1.00 0.96 14.99; C95 0.92 2.34 15.46; H96 -0.28 -0.74 15.17; H97 -0.30 0.37 16.58; H98 -1.12 0.82 15.07; H99 1.82 2.90 15.21; H100 0.06 2.86 14.99; H101 0.76 2.40 16.54"}, "run_times": ["search for the step's paths with the learned potential PET-MAD and D3(BJ) (101 atoms): 5,289 s on 16 vCPUs (AMD EPYC).", "first guesses at the step's saddles with the learned potential PET-MAD and D3(BJ) (101 atoms): 652 s on 16 vCPUs (AMD EPYC).", "searches for saddles and their ends with a learned potential, and not DFT, 3 runs (101 atoms): 19 to 365 s each on one shared H100.", "turning groups about their bonds, with no energies: 3 s on 4 vCPUs (Intel Xeon).", "relaxations with a learned potential, and not DFT, 2 runs (101 atoms): 56 to 80 s each on one shared H100.", "checks of the proposed structures with the learned potential PET-MAD and D3(BJ), 2 runs (101 atoms): 39 to 112 s each on 8 vCPUs (AMD EPYC, Intel Xeon).", "r²SCAN+rVV10 relaxation in our DFT code, with the learned potential PET-MAD choosing the steps, 8 runs (64 to 101 atoms): 89 to 579 s each on 16 vCPUs (AMD EPYC, Intel Xeon).", "r²SCAN+rVV10 single point in our DFT code, with a search for lower electronic states, 11 runs (64 to 101 atoms): 614 to 1,350 s each on 16 vCPUs (AMD EPYC, AMD EPYC 9755, Intel Xeon, Intel Xeon 6975P-C).", "r²SCAN+rVV10 relaxation of a molecule in our DFT code, with the learned potential PET-MAD choosing the steps (37 atoms): 38 s on 16 vCPUs (AMD EPYC).", "r²SCAN+rVV10 single point of a molecule in our DFT code, with a search for lower electronic states (37 atoms): 40 s on 16 vCPUs (AMD EPYC).", "r²SCAN+rVV10 search for saddles and their ends in our DFT code, with the learned potential PET-MAD choosing the steps (101 atoms): 4,514 s on 16 vCPUs (AMD EPYC).", "search for the lowest product with the learned potential PET-MAD and D3(BJ) (101 atoms): 592 s on 16 vCPUs (AMD EPYC).", "rev-vdW-DF2 single point in our DFT code, with a search for lower electronic states, 2 runs (64 to 101 atoms): 375 to 555 s each on 16 vCPUs (AMD EPYC, Intel Xeon).", "RPBE single point in our DFT code, with a search for lower electronic states, 2 runs (64 to 101 atoms): 498 to 886 s each on 16 vCPUs (Intel Xeon).", "rev-vdW-DF2 single point of a molecule in our DFT code, with a search for lower electronic states (37 atoms): 34 s on 16 vCPUs (AMD EPYC).", "RPBE single point of a molecule in our DFT code, with a search for lower electronic states (37 atoms): 15 s on 16 vCPUs (AMD EPYC).", "rev-vdW-DF2 single points on 3 structures in our DFT code, with a search for lower electronic states (101 atoms): 3,278 s on 16 vCPUs (Intel Xeon).", "RPBE single points on 3 structures in our DFT code, with a search for lower electronic states (101 atoms): 1,604 s on 16 vCPUs (AMD EPYC).", "r²SCAN+rVV10 force constants by finite differences in our DFT code, 5 runs (37 to 101 atoms): 279 to 4,977 s each on 16 vCPUs (AMD EPYC, AMD EPYC 9755, Intel Xeon)."]}